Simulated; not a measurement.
{"formula": "Rh2Pt9Zn", "space_group": "P4/mmm", "property": "magnetic ground state among collinear orders", "method": {"name": "r²SCAN", "program": "dft", "known_error": "On metals with no moment on V to Ni or in an f shell in our tests, it told rightly whether a magnet has a net moment or is an antiferromagnet in 4 of 7, gave moments to 7 of 18 that have no magnetic order, and made weak magnets' moments several times too large. Its competing phases and elements may have used any of our builds. Put on one zero, their energies agreed within 0.13 meV per atom in nine of ten, but about one magnetic run in fifty ended in another state."}, "notes": ["The moments are spins alone, and a site's is that within a sphere whose radius is about 0.4 of its atom's shortest bond.", "A label such as Pt3 counts that element's sites, in the structure's order.", "The values with spin–orbit coupling rest on a further run, with no atom moved and the spins started along c. All the others leave it out."], "caution": "Some of these results are doubtful; see the notes after them.", "structure": {"cell": {"a": 3.893, "c": 11.77}, "sites": [["Rh", "2g", 0, 0, 0.3373], ["Pt", "1c", 0.5, 0.5, 0], ["Pt", "2e", 0, 0.5, 0.5], ["Pt", "2h", 0.5, 0.5, 0.3298], ["Pt", "4i", 0, 0.5, 0.1648], ["Zn", "1a", 0, 0, 0]], "relaxed_in": "r²SCAN", "starting_structure": "a calculated one from the Alexandria database"}, "values": {"magnetic_order": "antiferromagnetic", "kind_of_order_is_decided_in_this_method": false, "net_moment_μB_per_formula_unit": 0.0, "site_moments_μB": {"Rh": [0.54, -0.54], "Pt3": [0.09, -0.09], "Pt4": [0.09, -0.09]}, "with_spin_orbit": {"sizes_of_spin_moments_μB": {"Rh": 0.0}}, "without_it_on_the_same_k_points": {"sizes_of_spin_moments_μB": {"Rh": 0.51}}, "list_of_orders": [{"order": "the ground state's order (spins opposed in all of the Rh–Rh pairs at 3.81 Å)", "energy_meV_per_magnetic_atom": -5.7}, {"order": "parallel spins (0.2 μB on Rh)", "energy_meV_per_magnetic_atom": -2.4}, {"order": "no moments", "energy_meV_per_magnetic_atom": 0}]}, "ground_state": {"method": "r²SCAN", "program": "dft", "energy_above_hull_meV_per_atom": 11}, "notes_on_the_results": {"notes": ["By their coarse meshes of k-points, the list's energies can be several meV off.", "The magnetic order is undecided, since the lowest states are too close to rank with confidence. One of them has a net moment of 1.0 μB per formula unit, and the values are for another. Spins are opposed in all of the Rh–Rh pairs at 3.83 Å and in none at 3.89 Å. The spins form alternating (001) layers, 3.8 to 7.9 Å apart. DFT often gives a metal weak moments that the real one lacks, so this one's may not be real.", "This is the lowest state found from 14 collinear starts. The list's distances and energies, per Rh, are from rougher runs with fewer k-points, on the structure relaxed from parallel spins. With the full k-points, and relaxed only where that promised a gain, this state lies 4.3 meV per Rh below parallel spins.", "The moments vanish in a run with spin–orbit coupling, so the magnetic order that is given may exist only without it."]}}